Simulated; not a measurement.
{"formula": "LiSbS2", "space_group": "R-3", "property": "effective masses", "method": {"name": "r²SCAN without spin–orbit coupling or phonons, as the bare bands' conductivity masses, averaged over each edge's carriers at 300 K", "program": "The DFT code and BoltzTraP2 26.3.1", "known_error": "In our tests against HSE06 with spin–orbit coupling, r²SCAN's mean masses were 8% off for the electrons of 12 semiconductors and 13% off for the holes of nine, which were mostly too light."}, "notes": ["A carrier's mass is the harmonic mean over directions.", "The distance to the next band is the least at one k-point, among the states within 0.1 eV of the edge.", "Coordinates of k are in the reciprocal axes of the conventional cell.", "The remaining notes are on the crystal's structure and ground state.", "A real form can lie above another if it is made at high pressure or temperature. DFT can also misrank two forms, as r²SCAN puts rutile above anatase, and hcp Co above bcc.", "The gap in r²SCAN is typically 20 to 30% too narrow, by our tests."], "caution": "The crystal's structure or ground state is in some doubt; see the notes after the results.", "values": {"electron_mass_mₑ": 0.92, "electron_masses_by_direction_mₑ": {"in the ab plane": 0.79, "along c": 1.4}, "electron_density_of_states_mass_mₑ": 1.4, "effective_density_of_conduction_states_at_300_K_per_cm3": 4.3e+19, "conduction_bottom_at": "near k = (0, 0, 0.12)", "distance_to_the_next_conduction_band_eV": 0.46, "hole_mass_mₑ": 1.0, "hole_masses_by_direction_mₑ": {"in the ab plane": 1.1, "along c": 0.87}, "hole_density_of_states_mass_mₑ": 1.5, "effective_density_of_valence_states_at_300_K_per_cm3": 4.4e+19, "valence_top_at": "near k = (0, 1, 0.09)", "distance_to_the_next_valence_band_eV": 0.31}, "structure": {"cell": {"a": 14.029, "c": 9.398}, "sites": [["Li", "18f", 0.0124, 0.4222, 0.1747], ["Sb", "18f", 0.0515, 0.8788, 0.8169], ["S", "18f", 0.0054, 0.5796, 0.338], ["S", "18f", 0.0477, 0.8714, 0.3168]], "relaxed_in": "r²SCAN", "starting_structure": "a calculated one from the Materials Project"}, "ground_state": {"method": "r²SCAN", "program": "dft", "energy_above_hull_meV_per_atom": 16, "magnetic_order": "none"}, "notes_on_the_results": {"notes": ["The remaining notes are on the crystal's structure and ground state.", "The crystal lies 16 meV per atom above another structure of this formula, one from our own calculations in space group Pnma."]}, "run_times": {"this_property": ["r²SCAN single point with band energies, 5 runs (24 atoms, 3×3×3 k-mesh): from 8 s (bands at 23 k-points) to 33 s (bands at 320 k-points) on 16 vCPUs (AMD EPYC), summing to 2.2 min.", "r²SCAN single point with band energies (24 atoms, 3×3×3 k-mesh, bands at 2 k-points): 14 s on 4 vCPUs (AMD EPYC).", "BoltzTraP2, band interpolation and Boltzmann transport (24 atoms, 4 bands, 419 irreducible k-points): 4 s on 4 vCPUs (AMD EPYC).", "Together these used 36 vCPU-minutes."]}}